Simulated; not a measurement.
{"formula": "LaAg3Ga2", "space_group": "C2/m", "property": "plasma frequency and Fermi velocity", "method": {"name": "r²SCAN", "program": "The DFT code and BoltzTraP2 26.3.1", "known_error": "In our tests on 28 metals, its plasma frequencies missed the measured ones by 13% in the median and were mostly too high, most of all in the magnets Fe and FeSn, at 1.7 and 2.6 times the measured."}, "notes": ["BoltzTraP2 interpolated the bands from 1690 irreducible k-points. The sums over the Fermi surface are at 300 K, without spin–orbit coupling. The plasma frequency is Drude's, unscreened. All electrons are taken to have one mean free path λ, which isn't calculated. Correlations that make electrons heavier are left out."], "values": {"plasma_frequency_eV": 3.9, "rms_fermi_velocity_1e5_m_per_s": 4.7, "resistivity_times_mean_free_path_1e-16_ohm_m2": 16.3, "lowest_plasma_frequency_eV": 3.26, "highest_plasma_frequency_eV": 4.58, "resistivity_times_mean_free_path_along_best_axis_1e-16_ohm_m2": 11.7, "resistivity_times_mean_free_path_along_worst_axis_1e-16_ohm_m2": 22.8}, "structure": {"cell": {"a": 16.602, "b": 4.316, "c": 7.725, "beta": 116.24}, "sites": [["La", "4i", 0.1495, 0, 0.0684], ["Ag", "4i", 0.0403, 0, 0.3749], ["Ag", "4i", 0.3155, 0, 0.556], ["Ag", "4i", 0.4032, 0, 0.3164], ["Ga", "4i", 0.1967, 0, 0.6993], ["Ga", "4i", 0.4816, 0, 0.8296]], "relaxed_in": "r²SCAN", "starting_structure": "a calculated one from the Alexandria database"}, "ground_state": {"method": "r²SCAN", "program": "dft", "energy_above_hull_meV_per_atom": 81, "magnetic_order": "none"}, "notes_on_the_results": {"notes": ["The plasma frequency is 4.58 eV along b, 3.74 at 11° from the normal to the bc plane and 3.26 at 11° from c, with a root mean square of 3.90. On their own k-mesh, these sums have 0.54 states per eV and atom at the Fermi level.", "The resistivity times λ is 11.7 × 10⁻¹⁶ Ω m² along b, 18.2 at 10° from a and 22.8 at 10° from the normal to the ab plane, with a harmonic mean of 16.3."]}, "run_times": {"this_property": ["r²SCAN single point with band energies, 8 runs (12 atoms, 200 k-points): from 16 s (bands at 85 k-points) to 56 s (bands at 320 k-points) on 16 vCPUs, summing to 4.2 min.", "BoltzTraP2, band interpolation and Boltzmann transport, 4 runs (12 atoms, 8 bands): from 3 s (85 irreducible k-points) to 14 s (1,690 irreducible k-points) on 4 vCPUs (AMD EPYC), summing to 28 s.", "Together these used 69 vCPU-minutes."]}}